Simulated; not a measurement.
{"material": "Co₂Si on β-Ga₂O₃(-201)", "family": "contacts to zinc oxide and gallium oxide", "design": {"semiconductor": "beta-Ga2O3", "face": "(-201)", "contact": "Co2Si"}, "name": "Co₂Si on β-Ga₂O₃(-201)", "semiconductor": "beta-Ga2O3", "semiconductor_face": "(-201)", "contact": "Co2Si", "contact_structure": "Co₂Si type", "contact_space_group": "Pnma", "spin": "collinear, started from parallel moments", "terminating_element": null, "segregated_element": null, "method": "Periodic cells of alternating semiconductor and contact, each with two interfaces and its own orientation of the contact, which takes the strain. The learned potential PET-MAD chose each cell's endings and arrangement. The DFT code then relaxed all but the semiconductor's middle in r²SCAN (PAW, 480 eV). A barrier joins r²SCAN's Fermi level to the bulk's HSE06 band edges through the electrostatic potential in that middle. It and the interface energy are means of the cell's two interfaces. The interface energy is against the bulk semiconductor and the strained contact, whose strain energy is r²SCAN's, at the chemical potentials given, which are in the middle of any range that is left free, and against the pure element for any added atoms. What any stress in that crystal adds to their difference is taken out. The comparison with measurements doesn't test that strain energy. The interface energy with no reservoir has each cell at the potentials that favour it least, of those that the two crystals allow. A relaxation has settled once its forces are under 0.12 eV/Å and the next step promises under 0.03 eV, or once they are under 0.35 eV/Å and two steps have gained under 0.03 eV.", "check_against_measurements": {"summary": "This method failed its comparison with measurements on such contacts. Against published electron barriers of 28 contacts on ZnO and β-Ga₂O₃, it was 0.57 eV off (root mean square), and 0.28 eV too low on average. The difference between two contacts was 0.75 eV off, which is worse than the 0.25 eV of predicting none, as it makes barriers vary with the metal far more than measured ones do. Compounds and interface energies are unchecked. That comparison came before the search was made to favour stoichiometric faces, and a rerun of most of its cases was still worse than predicting none. The calculated gaps of ZnO and β-Ga₂O₃ are only 2.50 and 4.19 eV, against a measured 3.35 (as quoted in Allen's thesis, University of Canterbury, 2008) and 4.88 (as quoted by Mock et al., Physical Review B 96, 245205, 2017), so hole barriers are probably too low. So these values are this method's, and aren't known to be a real contact's.", "properties": {}}, "notes": ["every interface is clean and at 0 K; the search lets the outer 3 to 4 Å of each crystal mix, which for a reactive metal can take up most or all of the contact, as that may be only 11 Å thick", "the search is short and can miss the lowest arrangement, and the barriers have no image lowering or band bending", "the k-mesh is shifted to leave out the zone's centre, so states at a band's very edge aren't sampled; a negative barrier means that the Fermi level lies in the band, and its size is rough", "in choosing the cells, any more or less O than a stoichiometric face has was priced at whichever end of the semiconductor's range of chemical potentials favours it least"], "caution": "Some of these results are doubtful; see the notes after them.", "electron_barrier_eV": 0.06, "hole_barrier_eV": 4.13, "hse06_band_gap_eV": 4.19, "interface_energy_J_per_m2": 1.46, "interface_energy_with_no_reservoir_J_per_m2": 1.91, "values_are": "means over the cells", "cells_without_a_result": 0, "barrier_standard_error_eV": 0.27, "barrier_standard_error_is": "from the 0.27 eV by which such a contact's cells usually scatter", "chemical_potentials_against_the_elements_eV": {"Ga": -2.61, "O": -1.74, "Co": -0.25, "Si": -0.5}, "cells": [{"contact_face": "(001)", "contact_strains_percent": [-0.5, -6.1], "area_angstrom2": 67.2, "formula": "Co69Ga60O90Si42", "electron_barrier_eV": 0.06, "hole_barrier_eV": 4.13, "interface_energy_J_per_m2": 1.46, "rough_electron_barriers_at_the_semiconductors_upper_and_lower_faces_from_the_field_in_its_middle_eV": null, "k_mesh": [4, 4, 1], "largest_force_eV_per_angstrom": 0.052, "relaxation_settled": true, "thickest_mixed_layer_angstrom": 1.8, "contact_atoms": 111, "contact_atoms_over_3.6_angstrom_from_the_semiconductors": 79, "structure_from_the_learned_potential": {"lattice_angstrom": [[4.557, 7.369, 0.0], [-4.557, 7.369, 0.0], [-0.835, -0.128, 41.212]], "species": ["Co", "Co", "Co", "Co", "Co", "Co", "Co", "Co", "Si", "Si", "Si", "Si", "Co", "Co", "Co", "Co", "Co", "Co", "Co", "Co", "Si", "Si", "Ga", "Si", "Si", "Ga", "Ga", "Si", "Si", "O", "O", "O", "O", "O", "O", "O", "O", "O", "Ga", "Ga", "Ga", "Ga", "Ga", "Ga", "O", "O", "O", "O", "O", "O", "O", "O", "O", "Ga", "Ga", "Ga", "Ga", "Ga", "Ga", "O", "O", "O", "O", "O", "O", "O", "O", "O", "Ga", "Ga", "Ga", "Ga", "Ga", "Ga", "O", "O", "O", "O", "O", "O", "O", "O", "O", "Ga", "Ga", "Ga", "Ga", "Ga", "Ga", "O", "O", "O", "O", "O", "O", "O", "O", "O", "Ga", "Ga", "Ga", "Ga", "Ga", "Ga", "O", "O", "O", "O", "O", "O", "O", "O", "O", "Ga", "Ga", "Ga", "Ga", "Ga", "Ga", "O", "O", "O", "O", "O", "O", "O", "O", "O", "Ga", "Ga", "Ga", "Ga", "Ga", "Ga", "O", "O", "O", "O", "O", "O", "O", "O", "O", "Ga", "Ga", "Ga", "Ga", "Ga", "Ga", "O", "O", "O", "O", "O", "O", "O", "O", "O", "Ga", "Ga", "Ga", "Ga", "Ga", "Ga", "O", "O", "O", "O", "O", "O", "O", "O", "O", "Si", "Ga", "Ga", "Ga", "Si", "Si", "Co", "Si", "Co", "Co", "Co", "Co", "Si", "Si", "Si", "Si", "Co", "Co", "Co", "Co", "Co", "Co", "Co", "Co", "Si", "Si", "Si", "Si", "Co", "Co", "Co", "Co", "Co", "Co", "Co", "Co", "Si", "Si", "Si", "Si", "Co", "Co", "Co", "Co", "Co", "Co", "Co", "Co", "Si", "Si", "Si", "Si", "Co", "Co", "Co", "Co", "Co", "Co", "Co", "Co", "Si", "Si", "Si", "Si", "Co", "Co", "Co", "Co", "Co", "Co", "Co", "Co", "Si", "Si", "Si", "Si", "Co", "Co", "Co", "Co", "Co", "Co", "Co", "Co", "Si", "Si", "Si", "Si"], "cartesian_positions_angstrom": [[0.654, 7.899, -16.803], [0.627, 4.164, -16.772], [-3.901, 7.87, -16.764], [0.655, 11.596, -16.767], [-1.663, 11.618, -16.339], [-1.591, 7.876, -16.321], [2.916, 7.794, -16.321], [-1.605, 4.243, -16.266], [1.932, 9.728, -15.716], [-2.821, 6.063, -15.672], [1.57, 6.01, -15.624], [-2.655, 9.718, -15.564], [-0.22, 9.838, -15.234], [-0.297, 2.204, -15.211], [-0.393, 13.491, -15.003], [1.243, 7.914, -14.407], [-3.294, 7.84, -14.362], [1.171, 4.118, -14.282], [-0.988, 5.95, -14.274], [1.252, 11.643, -14.251], [-1.12, 11.579, -14.188], [-1.129, 3.791, -14.013], [-1.059, 8.228, -13.914], [3.402, 7.964, -13.801], [1.285, 9.733, -13.139], [1.064, 6.185, -12.838], [0.18, 13.411, -12.54], [1.416, 3.284, -12.309], [-1.502, 6.227, -12.084], [3.434, 7.525, -12.069], [-2.892, 7.063, -11.667], [-1.866, 9.823, -11.521], [-0.189, 7.081, -11.465], [1.403, 9.604, -11.442], [0.185, 2.498, -11.409], [1.473, 4.721, -11.318], [-0.029, 12.123, -11.194], [-1.533, 4.808, -11.194], [3.106, 8.614, -10.481], [-3.006, 8.637, -10.346], [1.482, 11.412, -10.264], [0.078, 8.542, -10.24], [-1.489, 11.399, -10.187], [-0.043, 4.044, -10.099], [0.022, 0.619, -9.442], [1.645, 7.933, -9.425], [-1.547, 2.985, -9.363], [-0.002, 10.323, -9.322], [-1.517, 8.051, -9.306], [1.528, 3.078, -9.24], [3.054, 5.536, -9.051], [-3.023, 5.524, -9.028], [0.006, 5.576, -9.013], [0.018, 13.764, -8.475], [1.556, 6.374, -8.428], [-1.53, 6.408, -8.428], [-1.533, 2.852, -7.425], [-0.006, 10.237, -7.39], [1.518, 2.89, -7.363], [1.518, 11.126, -6.906], [-0.029, 3.767, -6.902], [-1.508, 11.142, -6.878], [0.003, 8.549, -6.698], [3.035, 8.552, -6.696], [0.006, 13.584, -6.634], [-3.037, 8.57, -6.676], [1.522, 6.199, -6.606], [-1.523, 6.209, -6.604], [-1.522, 7.933, -5.582], [0.001, 0.566, -5.594], [1.518, 7.933, -5.587], [3.043, 5.233, -5.575], [-0.011, 5.222, -5.576], [-3.04, 5.227, -5.586], [3.04, 6.98, -4.588], [0.001, 6.979, -4.586], [-3.042, 6.978, -4.586], [-1.527, 4.567, -4.59], [0.004, 11.936, -4.597], [1.515, 4.559, -4.606], [-1.518, 9.446, -4.404], [-0.001, 2.079, -4.408], [1.518, 9.445, -4.407], [-1.519, 2.919, -3.778], [0.0, 10.288, -3.778], [1.519, 2.919, -3.778], [3.038, 6.838, -2.711], [0.0, 6.838, -2.711], [-3.038, 6.838, -2.711], [-1.519, 7.698, -2.136], [0.0, 0.329, -2.136], [1.519, 7.698, -2.136], [3.038, 5.181, -1.928], [0.0, 5.181, -1.928], [-3.038, 5.181, -1.928], [-1.519, 2.778, -1.917], [0.0, 10.147, -1.917], [1.519, 2.778, -1.917], [-1.519, 4.521, -0.912], [0.0, 11.89, -0.912], [1.519, 4.521, -0.912], [-1.519, 9.18, -0.887], [0.0, 1.811, -0.887], [1.519, 9.18, -0.887], [-1.519, 10.923, 0.118], [0.0, 3.554, 0.118], [1.519, 10.923, 0.118], [3.038, 8.52, 0.129], [0.0, 8.52, 0.129], [-3.038, 8.52, 0.129], [-1.519, 6.003, 0.337], [0.0, 13.372, 0.337], [1.519, 6.003, 0.337], [3.038, 6.863, 0.912], [0.0, 6.863, 0.912], [-3.038, 6.863, 0.912], [-1.519, 10.782, 1.979], [0.0, 3.413, 1.979], [1.519, 10.782, 1.979], [-1.519, 4.273, 2.554], [0.0, 11.642, 2.554], [1.519, 4.273, 2.554], [-1.519, 9.124, 2.762], [0.0, 1.755, 2.762], [1.519, 9.124, 2.762], [3.038, 6.722, 2.774], [0.0, 6.722, 2.774], [-3.038, 6.722, 2.774], [3.038, 8.465, 3.778], [0.0, 8.465, 3.778], [-3.038, 8.465, 3.778], [-1.519, 5.754, 3.804], [0.0, 13.123, 3.804], [1.519, 5.754, 3.804], [-1.498, 7.501, 4.842], [0.002, 0.151, 4.84], [1.506, 7.507, 4.824], [3.045, 5.109, 4.85], [-0.001, 5.111, 4.864], [-3.039, 5.114, 4.86], [-1.562, 2.552, 5.028], [-0.007, 9.912, 5.129], [1.548, 2.557, 5.034], [-1.525, 10.828, 5.636], [-0.01, 3.388, 5.467], [1.511, 10.826, 5.622], [1.536, 7.458, 6.66], [-1.487, 7.446, 6.683], [0.02, 0.077, 6.688], [-2.998, 8.273, 7.289], [3.031, 8.262, 7.303], [0.033, 8.211, 7.436], [1.674, 5.772, 7.407], [-0.039, 3.311, 7.331], [-1.553, 10.697, 7.524], [1.563, 10.681, 7.51], [-1.557, 5.796, 7.536], [0.075, 13.246, 7.603], [0.091, 5.078, 8.016], [3.034, 9.756, 8.468], [-3.014, 9.688, 8.528], [3.137, 5.122, 8.554], [0.001, 9.833, 8.575], [-3.026, 5.06, 8.608], [-0.049, 1.581, 9.409], [0.013, 11.55, 9.445], [1.242, 4.009, 9.423], [-1.405, 3.972, 9.567], [-1.474, 9.025, 9.641], [1.501, 9.268, 9.831], [0.012, 6.023, 9.884], [2.84, 6.374, 10.018], [-2.722, 6.242, 10.246], [-0.072, 4.351, 10.468], [-1.129, 7.38, 10.594], [4.059, 7.647, 10.61], [1.526, 6.184, 11.355], [1.014, 9.543, 11.414], [-3.507, 5.825, 11.698], [-1.297, 9.515, 11.775], [0.992, 2.265, 11.91], [0.424, 4.223, 12.54], [0.445, 7.786, 12.633], [0.508, 11.347, 12.656], [-4.165, 7.706, 12.676], [-1.696, 11.443, 13.013], [-1.708, 4.082, 13.056], [-1.727, 7.732, 13.146], [2.812, 7.778, 13.136], [1.743, 9.596, 13.752], [1.732, 5.895, 13.772], [-2.821, 5.907, 13.826], [-2.795, 9.609, 13.936], [-0.552, 2.25, 14.184], [-0.528, 9.592, 14.208], [-0.564, 13.253, 14.208], [-0.553, 5.92, 14.221], [0.492, 11.439, 15.03], [-4.075, 7.747, 15.049], [0.488, 4.078, 15.03], [0.502, 7.748, 15.012], [-1.857, 11.442, 15.359], [2.71, 7.759, 15.385], [-1.859, 4.066, 15.359], [-1.861, 7.744, 15.409], [-3.438, 5.904, 16.262], [1.108, 2.23, 16.27], [1.128, 5.915, 16.232], [1.114, 9.592, 16.223], [3.336, 5.91, 16.549], [-1.231, 2.234, 16.549], [-1.222, 5.903, 16.552], [-1.231, 9.6, 16.549], [-0.18, 11.435, 17.349], [-0.181, 0.385, 17.361], [-0.179, 4.072, 17.353], [-0.18, 7.752, 17.347], [2.099, 4.07, 17.788], [2.098, 7.756, 17.789], [-2.458, 4.068, 17.787], [-2.46, 7.755, 17.805], [-3.512, 5.91, 18.589], [1.049, 2.228, 18.602], [1.043, 5.912, 18.572], [1.042, 9.596, 18.567], [3.395, 5.909, 18.898], [-1.161, 2.225, 18.894], [-1.162, 5.909, 18.898], [-1.162, 9.595, 18.894], [0.42, 11.434, 19.775], [-4.137, 7.751, 19.785], [0.42, 4.07, 19.779], [0.419, 7.754, 19.767], [-1.785, 11.437, 20.099], [2.772, 7.751, 20.098], [-1.782, 4.07, 20.1], [-1.781, 7.754, 20.104], [-2.838, 5.91, 20.89], [-2.838, 9.595, 20.897], [1.717, 5.912, 20.887], [1.721, 9.594, 20.876], [-0.564, 13.286, 21.332], [-0.562, 2.218, 21.327], [-0.563, 5.908, 21.329], [-0.56, 9.606, 21.315], [0.491, 11.45, 22.112], [-4.056, 7.751, 22.122], [0.49, 4.058, 22.116], [0.5, 7.753, 22.09], [-1.863, 11.451, 22.44], [2.698, 7.736, 22.45], [-1.854, 4.066, 22.445], [-1.846, 7.756, 22.442], [-3.425, 5.911, 23.306], [1.115, 2.22, 23.32], [1.091, 5.904, 23.312], [1.112, 9.605, 23.261], [3.304, 5.913, 23.698], [-1.258, 2.203, 23.643], [-1.236, 5.908, 23.688], [-1.242, 9.622, 23.634]]}, "structure_relaxed_in_r2scan": {"lattice_angstrom": [[4.557, 7.369, 0.0], [-4.557, 7.369, 0.0], [-0.754, -0.146, 41.385]], "species": ["Co", "Co", "Co", "Co", "Co", "Co", "Co", "Co", "Si", "Si", "Si", "Si", "Co", "Co", "Co", "Co", "Co", "Co", "Co", "Co", "Si", "Si", "Ga", "Si", "Si", "Ga", "Ga", "Si", "Si", "O", "O", "O", "O", "O", "O", "O", "O", "O", "Ga", "Ga", "Ga", "Ga", "Ga", "Ga", "O", "O", "O", "O", "O", "O", "O", "O", "O", "Ga", "Ga", "Ga", "Ga", "Ga", "Ga", "O", "O", "O", "O", "O", "O", "O", "O", "O", "Ga", "Ga", "Ga", "Ga", "Ga", "Ga", "O", "O", "O", "O", "O", "O", "O", "O", "O", "Ga", "Ga", "Ga", "Ga", "Ga", "Ga", "O", "O", "O", "O", "O", "O", "O", "O", "O", "Ga", "Ga", "Ga", "Ga", "Ga", "Ga", "O", "O", "O", "O", "O", "O", "O", "O", "O", "Ga", "Ga", "Ga", "Ga", "Ga", "Ga", "O", "O", "O", "O", "O", "O", "O", "O", "O", "Ga", "Ga", "Ga", "Ga", "Ga", "Ga", "O", "O", "O", "O", "O", "O", "O", "O", "O", "Ga", "Ga", "Ga", "Ga", "Ga", "Ga", "O", "O", "O", "O", "O", "O", "O", "O", "O", "Ga", "Ga", "Ga", "Ga", "Ga", "Ga", "O", "O", "O", "O", "O", "O", "O", "O", "O", "Si", "Ga", "Ga", "Ga", "Si", "Si", "Co", "Si", "Co", "Co", "Co", "Co", "Si", "Si", "Si", "Si", "Co", "Co", "Co", "Co", "Co", "Co", "Co", "Co", "Si", "Si", "Si", "Si", "Co", "Co", "Co", "Co", "Co", "Co", "Co", "Co", "Si", "Si", "Si", "Si", "Co", "Co", "Co", "Co", "Co", "Co", "Co", "Co", "Si", "Si", "Si", "Si", "Co", "Co", "Co", "Co", "Co", "Co", "Co", "Co", "Si", "Si", "Si", "Si", "Co", "Co", "Co", "Co", "Co", "Co", "Co", "Co", "Si", "Si", "Si", "Si", "Co", "Co", "Co", "Co", "Co", "Co", "Co", "Co", "Si", "Si", "Si", "Si"], "cartesian_positions_angstrom": [[0.614, 7.913, -16.76], [0.583, 4.201, -16.723], [-3.911, 7.888, -16.767], [0.628, 11.631, -16.753], [-1.685, 11.646, -16.376], [-1.615, 7.887, -16.366], [2.905, 7.83, -16.399], [-1.629, 4.27, -16.333], [1.907, 9.753, -15.746], [-2.87, 6.084, -15.693], [1.585, 6.042, -15.64], [-2.705, 9.745, -15.583], [-0.229, 9.899, -15.208], [-0.34, 2.168, -15.132], [-0.448, 13.55, -14.986], [1.274, 7.964, -14.407], [-3.274, 7.856, -14.33], [1.15, 4.13, -14.25], [-0.978, 5.977, -14.294], [1.238, 11.749, -14.19], [-1.149, 11.618, -14.208], [-1.157, 3.816, -14.048], [-1.006, 8.246, -13.936], [3.375, 7.959, -13.744], [1.278, 9.788, -13.17], [1.075, 6.182, -12.958], [0.217, 13.355, -12.578], [1.418, 3.279, -12.302], [-1.476, 6.249, -12.113], [3.478, 7.538, -12.034], [-2.879, 7.065, -11.654], [-1.858, 9.812, -11.481], [-0.183, 7.107, -11.452], [1.409, 9.646, -11.431], [0.198, 2.472, -11.357], [1.483, 4.678, -11.247], [-0.043, 12.168, -11.123], [-1.509, 4.842, -11.158], [3.134, 8.62, -10.495], [-2.994, 8.605, -10.357], [1.492, 11.416, -10.316], [0.088, 8.553, -10.269], [-1.5, 11.392, -10.188], [-0.024, 4.05, -10.11], [0.032, 0.61, -9.405], [1.657, 7.949, -9.41], [-1.53, 2.99, -9.346], [-0.001, 10.318, -9.304], [-1.505, 8.047, -9.277], [1.531, 3.064, -9.194], [3.049, 5.493, -8.976], [-3.013, 5.478, -8.982], [0.016, 5.544, -8.952], [0.023, 13.738, -8.502], [1.559, 6.386, -8.446], [-1.525, 6.397, -8.452], [-1.53, 2.86, -7.452], [-0.006, 10.239, -7.417], [1.521, 2.894, -7.361], [1.519, 11.094, -6.854], [-0.03, 3.737, -6.838], [-1.501, 11.11, -6.81], [0.005, 8.571, -6.653], [3.038, 8.576, -6.657], [0.009, 13.581, -6.624], [-3.036, 8.588, -6.624], [1.525, 6.206, -6.594], [-1.523, 6.208, -6.596], [-1.519, 7.936, -5.59], [0.002, 0.568, -5.603], [1.522, 7.941, -5.597], [3.047, 5.238, -5.583], [-0.009, 5.227, -5.585], [-3.039, 5.228, -5.598], [3.043, 6.98, -4.575], [0.001, 6.978, -4.573], [-3.04, 6.975, -4.572], [-1.526, 4.573, -4.569], [0.007, 11.943, -4.572], [1.517, 4.567, -4.582], [-1.517, 9.428, -4.362], [-0.001, 2.06, -4.366], [1.519, 9.428, -4.366], [-1.519, 2.919, -3.778], [0.0, 10.288, -3.778], [1.519, 2.919, -3.778], [3.038, 6.838, -2.711], [0.0, 6.838, -2.711], [-3.038, 6.838, -2.711], [-1.519, 7.698, -2.136], [0.0, 0.329, -2.136], [1.519, 7.698, -2.136], [3.038, 5.181, -1.928], [0.0, 5.181, -1.928], [-3.038, 5.181, -1.928], [-1.519, 2.778, -1.917], [0.0, 10.147, -1.917], [1.519, 2.778, -1.917], [-1.519, 4.521, -0.912], [0.0, 11.89, -0.912], [1.519, 4.521, -0.912], [-1.519, 9.18, -0.887], [0.0, 1.811, -0.887], [1.519, 9.18, -0.887], [-1.519, 10.923, 0.118], [0.0, 3.554, 0.118], [1.519, 10.923, 0.118], [3.038, 8.52, 0.129], [0.0, 8.52, 0.129], [-3.038, 8.52, 0.129], [-1.519, 6.003, 0.337], [0.0, 13.372, 0.337], [1.519, 6.003, 0.337], [3.038, 6.863, 0.912], [0.0, 6.863, 0.912], [-3.038, 6.863, 0.912], [-1.519, 10.782, 1.979], [0.0, 3.413, 1.979], [1.519, 10.782, 1.979], [-1.519, 4.273, 2.554], [0.0, 11.642, 2.554], [1.519, 4.273, 2.554], [-1.519, 9.124, 2.762], [0.0, 1.755, 2.762], [1.519, 9.124, 2.762], [3.038, 6.722, 2.774], [0.0, 6.722, 2.774], [-3.038, 6.722, 2.774], [3.038, 8.465, 3.778], [0.0, 8.465, 3.778], [-3.038, 8.465, 3.778], [-1.519, 5.754, 3.804], [0.0, 13.123, 3.804], [1.519, 5.754, 3.804], [-1.509, 7.502, 4.813], [-0.01, 0.148, 4.823], [1.499, 7.503, 4.798], [3.044, 5.09, 4.806], [-0.004, 5.095, 4.815], [-3.044, 5.094, 4.813], [-1.568, 2.577, 4.969], [-0.009, 9.936, 5.07], [1.543, 2.583, 4.97], [-1.531, 10.821, 5.634], [-0.014, 3.38, 5.466], [1.509, 10.819, 5.629], [1.5, 7.426, 6.656], [-1.532, 7.437, 6.677], [-0.027, 0.075, 6.703], [-3.038, 8.295, 7.209], [2.979, 8.285, 7.237], [-0.002, 8.215, 7.363], [1.62, 5.732, 7.338], [-0.074, 3.305, 7.294], [-1.577, 10.673, 7.481], [1.538, 10.676, 7.487], [-1.634, 5.766, 7.442], [0.014, 13.241, 7.592], [0.016, 5.069, 7.984], [2.992, 9.732, 8.485], [-3.034, 9.65, 8.532], [3.06, 5.096, 8.572], [-0.044, 9.818, 8.552], [-3.074, 5.056, 8.609], [-0.075, 1.506, 9.319], [-0.038, 11.527, 9.391], [1.273, 3.993, 9.368], [-1.358, 3.965, 9.503], [-1.507, 8.971, 9.565], [1.464, 9.279, 9.779], [-0.024, 6.018, 9.731], [2.802, 6.369, 9.996], [-2.738, 6.209, 10.215], [-0.028, 4.41, 10.423], [-1.065, 7.377, 10.595], [4.095, 7.582, 10.574], [1.551, 6.161, 11.441], [0.969, 9.572, 11.382], [-3.51, 5.779, 11.688], [-1.392, 9.604, 11.815], [0.813, 2.253, 11.977], [0.465, 4.249, 12.481], [0.411, 7.828, 12.55], [0.551, 11.317, 12.636], [-4.16, 7.673, 12.64], [-1.639, 11.499, 13.118], [-1.679, 4.098, 13.096], [-1.713, 7.736, 13.204], [2.806, 7.779, 13.168], [1.756, 9.601, 13.865], [1.728, 5.924, 13.885], [-2.822, 5.911, 13.874], [-2.799, 9.628, 13.982], [-0.524, 2.267, 14.138], [-0.535, 9.6, 14.249], [-0.551, 13.274, 14.214], [-0.552, 5.921, 14.221], [0.531, 11.443, 15.064], [-4.036, 7.764, 15.081], [0.52, 4.09, 15.079], [0.548, 7.761, 15.006], [-1.816, 11.448, 15.446], [2.764, 7.772, 15.448], [-1.805, 4.072, 15.422], [-1.819, 7.758, 15.476], [-3.405, 5.912, 16.282], [1.146, 2.24, 16.316], [1.151, 5.936, 16.269], [1.157, 9.594, 16.255], [3.371, 5.92, 16.623], [-1.189, 2.242, 16.623], [-1.186, 5.91, 16.622], [-1.187, 9.607, 16.62], [-0.136, 11.442, 17.456], [-0.136, 0.393, 17.461], [-0.136, 4.08, 17.467], [-0.135, 7.762, 17.449], [2.141, 4.082, 17.836], [2.141, 7.76, 17.837], [-2.418, 4.076, 17.825], [-2.416, 7.762, 17.851], [-3.489, 5.918, 18.658], [1.074, 2.235, 18.678], [1.067, 5.921, 18.655], [1.066, 9.604, 18.637], [3.416, 5.918, 19.002], [-1.141, 2.235, 19.002], [-1.144, 5.919, 18.998], [-1.144, 9.607, 19.001], [0.465, 11.444, 19.853], [-4.097, 7.759, 19.865], [0.464, 4.078, 19.862], [0.459, 7.765, 19.848], [-1.746, 11.446, 20.222], [2.806, 7.758, 20.207], [-1.748, 4.077, 20.215], [-1.748, 7.764, 20.222], [-2.808, 5.917, 21.034], [-2.816, 9.605, 21.049], [1.747, 5.92, 21.039], [1.745, 9.602, 21.013], [-0.533, 13.289, 21.398], [-0.539, 2.23, 21.405], [-0.532, 5.914, 21.389], [-0.537, 9.611, 21.395], [0.533, 11.456, 22.223], [-4.022, 7.763, 22.234], [0.528, 4.072, 22.236], [0.532, 7.757, 22.214], [-1.812, 11.455, 22.608], [2.744, 7.75, 22.589], [-1.807, 4.06, 22.605], [-1.808, 7.776, 22.598], [-3.387, 5.925, 23.424], [1.14, 2.239, 23.457], [1.12, 5.913, 23.438], [1.141, 9.607, 23.384], [3.347, 5.926, 23.822], [-1.223, 2.198, 23.824], [-1.183, 5.917, 23.752], [-1.204, 9.626, 23.797]]}}], "notes_on_the_results": {"why_null": "Values of rough_electron_barriers_at_the_semiconductors_upper_and_lower_faces_from_the_field_in_its_middle_eV that aren't known to be sound are left out.", "notes": ["at electron barriers under 0.31 eV the Fermi level is inside r²SCAN's own conduction band, whose electrons may hold the barrier up", "in its cell the two crystals have mixed, so the interface isn't abrupt: the barrier there is that of the mixed layer found, and not of the contact's own crystal and face, and the interface energy includes the heat of that reaction, as far as this thin cell and short search let it go", "the search could add or remove atoms at the chemical potentials given, as if from a reservoir, and the interface energy includes what that gained; had the two crystals been their only source, with pure elements left over, the same cells would give 1.91 J/m², or less if those elements reacted in turn", "the valence edge is the highest level on the k-mesh, without spin–orbit coupling, so the gap and the hole barrier may be a little over this method's converged values", "the learned potential has no spin; in r²SCAN the moments were started parallel, and some may have turned over; no other start was tried, though another order may lie lower, and the real crystal may be antiferromagnetic or nonmagnetic"]}, "run_times": ["structure search with the learned potential PET-MAD, 4 runs (229 to 261 atoms): 1,196 to 1,491 s each on 16 vCPUs (AMD EPYC, Intel Xeon).", "r²SCAN relaxation (261 atoms): 1,959 s on 16 vCPUs (Intel Xeon).", "r²SCAN single point (261 atoms): 8,482 s on 60 vCPUs (AMD EPYC).", "r²SCAN relaxation of the bulk contact, strained and unstrained, in the DFT code (12 atoms): 447 s on 4 vCPUs (Intel Xeon)."]}